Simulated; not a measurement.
{"material": "amorphous PYO₄ on InGaAs₂", "family": "amorphous insulators on silicon, germanium and other cubic channels", "design": {"channel": "InGaAs2", "host": "P", "guest": "Y", "share": 0.5, "nitrogen": 0}, "what": "one periodic stack of amorphous PYO₄ and InGaAs₂(001), with two interfaces", "formula": "Ga24In24Y24As40O108P24", "method": "A stack is periodic, with two abrupt interfaces on InGaAs₂(001), and has no native oxide, interlayer, hydrogen or fixed charge. Both of the channel's faces end in Ga and In. The insulator has just enough extra anions to take the electrons of the faces' cut bonds. The channel is an unstrained, ordered cell of eight atoms, and not a random alloy. The insulator was melted and quenched between the faces by the learned potential PET-MAD, with every mass set to 25 u, under restraints that keep the channel whole, its back bonds free of anions, the anions apart and the film unpolarised. Then r²SCAN relaxed it for up to about eight steps at one k-point, with the channel's inner planes held, and lined up the two sides by the potentials at their atoms. The insulator's edges are medians over 6 cells of the glass alone, which PET-MAD quenched and r²SCAN relaxed. They are from PBE0 with 1/ε∞ of exact exchange, in one snapshot of PET-MAD's zero-point and 300 K vibrations. The channel's edges are HSE06's at r²SCAN's lattice, with the valence edge raised as spin–orbit coupling raises r²SCAN's. The code is our DFT code, but for the channel's lattice and spin–orbit shift and the glass's ε∞, which are VASP's.", "check_against_measurements": {"summary": "This method failed its check, against internal photoemission from one group on 12 channels and photoemission from seven groups on silicon. Between channels, a change in the insulator's conduction edge over the channel's valence edge was 0.68 eV off (root mean square), where 0.5 was allowed and predicting no change gives 0.70. A change of insulator was 0.69 eV off for electrons, against 0.64, and 0.87 for holes, against 0.92. Without silica, both were about twice as far off as predicting no change. Against internal photoemission, the conduction edges of insulators other than silica lay 0.5 eV too low on silicon, on average, and 0.5 eV too high on germanium. Barriers for holes were 0.7 eV too high on average, and Al₂O₃'s and HfO₂'s on silicon 0.9 to 2.3 eV too high. Nine of the alloy channels weren't compared, SiGe among them. The channel's gap, which the barrier for electrons subtracts, is unchecked, as are the density, the permittivity and the bonds.", "properties": {}}, "caveats": ["The potential feels no long-range field, and it sets where the ions near the interface end up, and so the interface's dipole. Melting eight pairs again in r²SCAN moved their mean barriers by up to 0.7 eV, and the standard errors leave that out.", "A stack has a gap if r²SCAN gives it over 0.3 eV at its one k-point. The others are averaged in, and the mean is unsound if they are the majority.", "By our own rule, a cell is partly crystallised if its cations' strongest Bragg peak is over half a perfect crystal's. Glassy ones have 0.15 to 0.4 of it, and some lie between.", "The hybrid's gaps of these glasses can miss those of real films by about 2 eV either way. Silica's is 9.9 eV against a measured 8.9 (Afanas'ev and Stesmans, 2000)."], "this_stack": {"electron_barrier_ev": 4.879, "hole_barrier_ev": 2.671, "r2scan_gap_at_one_k_point_ev": 1.473}, "mean_of_all_stacks": {"electron_barrier_ev": 4.321, "hole_barrier_ev": 3.231, "percent_with_a_gap": 100.0}, "partly_crystallised": false, "strongest_bragg_peak_of_the_cations": 0.196, "mean_atom_of_the_channel_faces": {"bonds_to_insulator_anions": 2.188, "bonds_to_insulator_cations": 0.0, "bonds_along_the_face": 0.0, "share_with_under_four_bonds": 0.0}, "largest_force_left_ev_angstrom": 0.181, "quench_ps": 14.1, "structure_from_learned_potential": {"lattice_angstrom": [[11.782, 0.0, 0.0], [0.0, 11.782, 0.0], [0.0, 0.0, 33.378]], "sites_fractional": [["Ga", 0.0066, 0.9995, 0.4363], ["In", 0.1802, 0.2207, 0.4551], ["Ga", 0.9655, 0.5114, 0.4304], ["In", 0.259, 0.7423, 0.4482], ["Ga", 0.5137, 0.0243, 0.4289], ["In", 0.7804, 0.2879, 0.4392], ["Ga", 0.5117, 0.5193, 0.4422], ["In", 0.7935, 0.7794, 0.444], ["As", 0.112, 0.3788, 0.4012], ["As", 0.3699, 0.1471, 0.3998], ["As", 0.1201, 0.8624, 0.3983], ["As", 0.3926, 0.6357, 0.3987], ["As", 0.6126, 0.3772, 0.399], ["As", 0.891, 0.1349, 0.3974], ["As", 0.6338, 0.8811, 0.3977], ["As", 0.8662, 0.6405, 0.3871], ["Ga", 0.0069, 0.2562, 0.3526], ["In", 0.2533, 0.0025, 0.3554], ["Ga", 0.0041, 0.7527, 0.3507], ["In", 0.2546, 0.5022, 0.3556], ["Ga", 0.4933, 0.2515, 0.3538], ["In", 0.7574, 0.0074, 0.3521], ["Ga", 0.5088, 0.757, 0.3537], ["In", 0.7396, 0.4945, 0.3506], ["As", 0.1151, 0.125, 0.3089], ["As", 0.385, 0.375, 0.3089], ["As", 0.1151, 0.625, 0.3089], ["As", 0.385, 0.875, 0.3089], ["As", 0.6151, 0.125, 0.3089], ["As", 0.885, 0.375, 0.3089], ["As", 0.6151, 0.625, 0.3089], ["As", 0.885, 0.875, 0.3089], ["Ga", 0.0, 0.0, 0.2647], ["In", 0.25, 0.25, 0.2647], ["Ga", 0.0, 0.5, 0.2647], ["In", 0.25, 0.75, 0.2647], ["Ga", 0.5, 0.0, 0.2647], ["In", 0.75, 0.25, 0.2647], ["Ga", 0.5, 0.5, 0.2647], ["In", 0.75, 0.75, 0.2647], ["As", 0.1151, 0.375, 0.2206], ["As", 0.385, 0.125, 0.2206], ["As", 0.1151, 0.875, 0.2206], ["As", 0.385, 0.625, 0.2206], ["As", 0.6151, 0.375, 0.2206], ["As", 0.885, 0.125, 0.2206], ["As", 0.6151, 0.875, 0.2206], ["As", 0.885, 0.625, 0.2206], ["Ga", 0.0, 0.25, 0.1765], ["In", 0.25, 0.0, 0.1765], ["Ga", 0.0, 0.75, 0.1765], ["In", 0.25, 0.5, 0.1765], ["Ga", 0.5, 0.25, 0.1765], ["In", 0.75, 0.0, 0.1765], ["Ga", 0.5, 0.75, 0.1765], ["In", 0.75, 0.5, 0.1765], ["As", 0.1151, 0.125, 0.1324], ["As", 0.385, 0.375, 0.1324], ["As", 0.1151, 0.625, 0.1324], ["As", 0.385, 0.875, 0.1324], ["As", 0.6151, 0.125, 0.1324], ["As", 0.885, 0.375, 0.1324], ["As", 0.6151, 0.625, 0.1324], ["As", 0.885, 0.875, 0.1324], ["Ga", 0.9984, 0.0008, 0.0885], ["In", 0.2458, 0.255, 0.0891], ["Ga", 0.9977, 0.501, 0.0843], ["In", 0.2431, 0.7534, 0.0911], ["Ga", 0.51, 0.9977, 0.0891], ["In", 0.75, 0.2514, 0.0875], ["Ga", 0.5008, 0.5006, 0.089], ["In", 0.7558, 0.7474, 0.0853], ["As", 0.124, 0.3784, 0.0405], ["As", 0.3934, 0.1317, 0.0481], ["As", 0.121, 0.8798, 0.0459], ["As", 0.3747, 0.625, 0.0499], ["As", 0.6341, 0.3989, 0.042], ["As", 0.8801, 0.1184, 0.0436], ["As", 0.6314, 0.8884, 0.0419], ["As", 0.895, 0.6341, 0.0349], ["Ga", 0.0187, 0.2273, 0.0051], ["In", 0.2845, 0.9824, 0.0079], ["Ga", 0.0241, 0.7737, 0.9918], ["In", 0.2714, 0.5027, 0.9952], ["Ga", 0.5211, 0.2557, 0.0121], ["In", 0.7956, 0.975, 0.9901], ["Ga", 0.4896, 0.7648, 0.0137], ["In", 0.7462, 0.5357, 0.9835], ["Y", 0.8545, 0.5478, 0.7128], ["O", 0.3828, 0.8445, 0.9846], ["O", 0.7498, 0.2872, 0.761], ["O", 0.1774, 0.4942, 0.8552], ["O", 0.6483, 0.794, 0.6947], ["O", 0.966, 0.5857, 0.8529], ["Y", 0.2933, 0.7925, 0.9298], ["O", 0.1077, 0.1015, 0.6935], ["O", 0.1445, 0.6103, 0.6245], ["P", 0.9992, 0.8556, 0.7169], ["O", 0.3263, 0.0331, 0.5112], ["O", 0.1703, 0.1851, 0.9233], ["O", 0.6951, 0.5427, 0.7451], ["O", 0.5814, 0.3001, 0.8985], ["O", 0.8899, 0.4749, 0.9461], ["O", 0.2863, 0.2915, 0.5008], ["P", 0.3049, 0.5283, 0.8422], ["Y", 0.2494, 0.236, 0.6701], ["O", 0.7075, 0.0455, 0.6846], ["O", 0.759, 0.9617, 0.533], ["Y", 0.4523, 0.5023, 0.6756], ["Y", 0.9406, 0.0426, 0.7989], ["O", 0.4427, 0.4812, 0.9712], ["O", 0.0111, 0.3832, 0.8968], ["O", 0.9122, 0.857, 0.9699], ["O", 0.5356, 0.0982, 0.9015], ["O", 0.1336, 0.7161, 0.9551], ["O", 0.1668, 0.6178, 0.7529], ["O", 0.8447, 0.4569, 0.593], ["Y", 0.6665, 0.438, 0.8648], ["Y", 0.7644, 0.2223, 0.7014], ["O", 0.4971, 0.9046, 0.5227], ["O", 0.2233, 0.4942, 0.5661], ["P", 0.4071, 0.3419, 0.5042], ["Y", 0.0593, 0.574, 0.9131], ["O", 0.4177, 0.922, 0.4533], ["P", 0.2004, 0.1648, 0.8215], ["P", 0.5123, 0.5779, 0.9521], ["O", 0.9158, 0.7019, 0.9101], ["O", 0.417, 0.4506, 0.4801], ["O", 0.4942, 0.2573, 0.4836], ["O", 0.7749, 0.011, 0.9315], ["O", 0.1306, 0.8598, 0.7144], ["O", 0.0366, 0.2779, 0.498], ["O", 0.0491, 0.9379, 0.8417], ["O", 0.7143, 0.5223, 0.5291], ["P", 0.1786, 0.931, 0.8418], ["O", 0.9123, 0.2365, 0.8068], ["O", 0.7037, 0.2465, 0.8321], ["O", 0.021, 0.5664, 0.5282], ["Y", 0.3442, 0.3381, 0.757], ["O", 0.5888, 0.4763, 0.8083], ["O", 0.7647, 0.7143, 0.4995], ["O", 0.3438, 0.5333, 0.6251], ["O", 0.9167, 0.1174, 0.7306], ["Y", 0.235, 0.3058, 0.5729], ["O", 0.5186, 0.6436, 0.7687], ["O", 0.8086, 0.3139, 0.9039], ["O", 0.0657, 0.5113, 0.7006], ["O", 0.9577, 0.9518, 0.6843], ["O", 0.3877, 0.2474, 0.9262], ["Y", 0.0144, 0.4102, 0.8242], ["O", 0.4312, 0.3501, 0.5485], ["O", 0.5833, 0.2007, 0.6666], ["O", 0.1363, 0.2576, 0.8441], ["O", 0.1048, 0.1387, 0.5501], ["Y", 0.1564, 0.9437, 0.529], ["P", 0.1354, 0.0759, 0.9424], ["O", 0.5797, 0.1551, 0.5431], ["O", 0.4353, 0.6581, 0.9288], ["P", 0.3191, 0.8142, 0.604], ["O", 0.9709, 0.9357, 0.5453], ["Y", 0.1748, 0.6793, 0.6853], ["Y", 0.2471, 0.0023, 0.7424], ["O", 0.5667, 0.2035, 0.9645], ["O", 0.956, 0.8943, 0.7571], ["O", 0.5071, 0.4449, 0.7399], ["Y", 0.8878, 0.4407, 0.5299], ["Y", 0.9485, 0.3398, 0.6293], ["P", 0.8781, 0.9769, 0.5188], ["O", 0.8689, 0.426, 0.4616], ["O", 0.1866, 0.6063, 0.4802], ["O", 0.128, 0.1122, 0.7878], ["O", 0.3764, 0.4562, 0.8708], ["O", 0.3162, 0.6573, 0.8441], ["P", 0.0721, 0.6483, 0.4977], ["P", 0.9792, 0.085, 0.6917], ["Y", 0.2429, 0.3401, 0.8991], ["P", 0.6665, 0.6369, 0.5134], ["O", 0.7073, 0.2612, 0.4962], ["O", 0.8194, 0.4152, 0.8194], ["P", 0.8674, 0.6661, 0.8675], ["Y", 0.9048, 0.9079, 0.8965], ["O", 0.495, 0.0005, 0.6779], ["Y", 0.3415, 0.6977, 0.7724], ["P", 0.0015, 0.196, 0.5315], ["O", 0.9364, 0.269, 0.562], ["P", 0.9127, 0.3567, 0.9262], ["O", 0.3553, 0.65, 0.7046], ["O", 0.5742, 0.4153, 0.6234], ["O", 0.1099, 0.1058, 0.988], ["O", 0.9773, 0.5187, 0.7675], ["O", 0.8909, 0.9319, 0.4732], ["Y", 0.6819, 0.5425, 0.6008], ["O", 0.6076, 0.0899, 0.4692], ["P", 0.0941, 0.5101, 0.7458], ["O", 0.3668, 0.8619, 0.739], ["Y", 0.5264, 0.2473, 0.6023], ["O", 0.5632, 0.6521, 0.6492], ["Y", 0.6106, 0.8947, 0.5738], ["O", 0.9224, 0.1571, 0.6587], ["O", 0.3145, 0.2098, 0.8087], ["O", 0.855, 0.7784, 0.8461], ["O", 0.61, 0.6893, 0.5501], ["O", 0.7589, 0.598, 0.8713], ["P", 0.5966, 0.0668, 0.6626], ["O", 0.3134, 0.167, 0.7266], ["O", 0.1269, 0.3117, 0.6249], ["O", 0.6992, 0.7914, 0.6198], ["O", 0.301, 0.828, 0.5016], ["O", 0.0831, 0.7711, 0.5105], ["O", 0.6201, 0.5252, 0.9324], ["O", 0.8463, 0.3822, 0.6823], ["O", 0.1465, 0.4008, 0.7631], ["O", 0.2482, 0.9027, 0.5831], ["Y", 0.4547, 0.8144, 0.686], ["P", 0.3907, 0.9269, 0.499], ["Y", 0.7221, 0.1355, 0.8872], ["O", 0.3498, 0.2278, 0.6146], ["O", 0.328, 0.4959, 0.7983], ["O", 0.221, 0.8604, 0.8763], ["O", 0.1947, 0.4733, 0.9423], ["O", 0.3212, 0.3843, 0.6953], ["P", 0.5099, 0.2122, 0.9211], ["O", 0.6032, 0.0513, 0.6158], ["O", 0.0376, 0.0186, 0.9221], ["O", 0.116, 0.0589, 0.4689], ["P", 0.2475, 0.5776, 0.5995], ["O", 0.2288, 0.8951, 0.8018], ["O", 0.9657, 0.7378, 0.7025], ["P", 0.6019, 0.1854, 0.5004], ["O", 0.2952, 0.6966, 0.5808], ["O", 0.7667, 0.6301, 0.6605], ["P", 0.7937, 0.2941, 0.8036], ["O", 0.5903, 0.6172, 0.4761], ["O", 0.4461, 0.8386, 0.6054], ["O", 0.9465, 0.2697, 0.9581], ["O", 0.2234, 0.0592, 0.8511], ["P", 0.6741, 0.724, 0.6582], ["O", 0.9883, 0.6454, 0.4607], ["O", 0.2351, 0.9868, 0.9474], ["O", 0.8341, 0.0312, 0.8512], ["O", 0.5762, 0.6533, 0.985], ["O", 0.9078, 0.1119, 0.5126], ["P", 0.5801, 0.5287, 0.7665], ["O", 0.2831, 0.8022, 0.6481]]}, "structure_after_r2scan": {"lattice_angstrom": [[11.782, 0.0, 0.0], [0.0, 11.782, 0.0], [0.0, 0.0, 33.378]], "sites_fractional": [["Ga", 0.003, 0.9923, 0.4367], ["In", 0.1719, 0.2131, 0.4552], ["Ga", 0.9582, 0.507, 0.4298], ["In", 0.253, 0.7332, 0.4485], ["Ga", 0.5077, 0.0176, 0.429], ["In", 0.7769, 0.281, 0.4391], ["Ga", 0.503, 0.5085, 0.4427], ["In", 0.7996, 0.7655, 0.4462], ["As", 0.1073, 0.3744, 0.402], ["As", 0.3669, 0.1451, 0.3998], ["As", 0.1168, 0.8559, 0.3987], ["As", 0.3901, 0.6311, 0.3989], ["As", 0.6071, 0.3697, 0.3995], ["As", 0.8884, 0.1296, 0.3976], ["As", 0.6308, 0.8717, 0.4006], ["As", 0.8617, 0.6366, 0.3855], ["Ga", 0.004, 0.2532, 0.3529], ["In", 0.2507, 0.9992, 0.356], ["Ga", 0.0014, 0.75, 0.3505], ["In", 0.2509, 0.4982, 0.3564], ["Ga", 0.4906, 0.247, 0.3532], ["In", 0.751, 0.0005, 0.3536], ["Ga", 0.5078, 0.7553, 0.3543], ["In", 0.7333, 0.4877, 0.3508], ["As", 0.1151, 0.125, 0.3089], ["As", 0.385, 0.375, 0.3089], ["As", 0.1151, 0.625, 0.3089], ["As", 0.385, 0.875, 0.3089], ["As", 0.6151, 0.125, 0.3089], ["As", 0.885, 0.375, 0.3089], ["As", 0.6151, 0.625, 0.3089], ["As", 0.885, 0.875, 0.3089], ["Ga", 0.0, 0.0, 0.2647], ["In", 0.25, 0.25, 0.2647], ["Ga", 0.0, 0.5, 0.2647], ["In", 0.25, 0.75, 0.2647], ["Ga", 0.5, 0.0, 0.2647], ["In", 0.75, 0.25, 0.2647], ["Ga", 0.5, 0.5, 0.2647], ["In", 0.75, 0.75, 0.2647], ["As", 0.1151, 0.375, 0.2206], ["As", 0.385, 0.125, 0.2206], ["As", 0.1151, 0.875, 0.2206], ["As", 0.385, 0.625, 0.2206], ["As", 0.6151, 0.375, 0.2206], ["As", 0.885, 0.125, 0.2206], ["As", 0.6151, 0.875, 0.2206], ["As", 0.885, 0.625, 0.2206], ["Ga", 0.0, 0.25, 0.1765], ["In", 0.25, 0.0, 0.1765], ["Ga", 0.0, 0.75, 0.1765], ["In", 0.25, 0.5, 0.1765], ["Ga", 0.5, 0.25, 0.1765], ["In", 0.75, 0.0, 0.1765], ["Ga", 0.5, 0.75, 0.1765], ["In", 0.75, 0.5, 0.1765], ["As", 0.1151, 0.125, 0.1324], ["As", 0.385, 0.375, 0.1324], ["As", 0.1151, 0.625, 0.1324], ["As", 0.385, 0.875, 0.1324], ["As", 0.6151, 0.125, 0.1324], ["As", 0.885, 0.375, 0.1324], ["As", 0.6151, 0.625, 0.1324], ["As", 0.885, 0.875, 0.1324], ["Ga", 0.0012, 0.9975, 0.0883], ["In", 0.2491, 0.2494, 0.0877], ["Ga", 0.9975, 0.498, 0.0854], ["In", 0.2435, 0.7531, 0.0909], ["Ga", 0.5066, 0.0031, 0.0869], ["In", 0.753, 0.2461, 0.0877], ["Ga", 0.5016, 0.4999, 0.0894], ["In", 0.7547, 0.7472, 0.0855], ["As", 0.1149, 0.3703, 0.0411], ["As", 0.3985, 0.1416, 0.0427], ["As", 0.1223, 0.8778, 0.0448], ["As", 0.3679, 0.6156, 0.05], ["As", 0.638, 0.396, 0.0448], ["As", 0.8758, 0.1076, 0.044], ["As", 0.6247, 0.8806, 0.0409], ["As", 0.8945, 0.6283, 0.0369], ["Ga", 0.0121, 0.2162, 0.0054], ["In", 0.2905, 0.9797, 0.0074], ["Ga", 0.0184, 0.7626, 0.9935], ["In", 0.2544, 0.4973, 0.9958], ["Ga", 0.5049, 0.2975, 0.0036], ["In", 0.7895, 0.9635, 0.9901], ["Ga", 0.485, 0.7497, 0.0135], ["In", 0.7461, 0.5227, 0.9876], ["Y", 0.8397, 0.5308, 0.7127], ["O", 0.3815, 0.834, 0.9843], ["O", 0.7418, 0.2719, 0.7607], ["O", 0.1666, 0.4741, 0.8562], ["O", 0.6393, 0.7678, 0.696], ["O", 0.9555, 0.5674, 0.8534], ["Y", 0.2822, 0.7743, 0.9329], ["O", 0.0917, 0.0771, 0.6951], ["O", 0.113, 0.6104, 0.6185], ["P", 0.9899, 0.8312, 0.716], ["O", 0.3228, 0.0175, 0.5169], ["O", 0.1598, 0.1655, 0.9232], ["O", 0.682, 0.5268, 0.7452], ["O", 0.5639, 0.2755, 0.8921], ["O", 0.88, 0.4585, 0.948], ["O", 0.2787, 0.2779, 0.5011], ["P", 0.2945, 0.5057, 0.8428], ["Y", 0.2375, 0.2088, 0.6705], ["O", 0.6969, 0.0253, 0.6837], ["O", 0.7531, 0.947, 0.5324], ["Y", 0.4381, 0.4803, 0.6754], ["Y", 0.9299, 0.0232, 0.7994], ["O", 0.438, 0.4424, 0.9798], ["O", 0.9973, 0.3663, 0.8975], ["O", 0.9029, 0.8406, 0.9714], ["O", 0.5283, 0.0781, 0.9088], ["O", 0.127, 0.695, 0.9584], ["O", 0.156, 0.5927, 0.7507], ["O", 0.8314, 0.4359, 0.5931], ["Y", 0.6556, 0.4188, 0.8648], ["Y", 0.7514, 0.2034, 0.7014], ["O", 0.4996, 0.8919, 0.5181], ["O", 0.2145, 0.4744, 0.569], ["P", 0.3986, 0.3304, 0.5045], ["Y", 0.0507, 0.5548, 0.9131], ["O", 0.4003, 0.9251, 0.453], ["P", 0.19, 0.1429, 0.8227], ["P", 0.5011, 0.5445, 0.9569], ["O", 0.9105, 0.6846, 0.9109], ["O", 0.4064, 0.4389, 0.48], ["O", 0.4878, 0.2481, 0.4836], ["O", 0.7681, 0.9951, 0.9314], ["O", 0.1196, 0.8261, 0.7082], ["O", 0.0267, 0.2659, 0.498], ["O", 0.0372, 0.9177, 0.8439], ["O", 0.7055, 0.5065, 0.529], ["P", 0.1666, 0.9089, 0.8437], ["O", 0.9046, 0.2184, 0.8064], ["O", 0.697, 0.2256, 0.8314], ["O", 0.0147, 0.5527, 0.5269], ["Y", 0.3324, 0.3134, 0.7573], ["O", 0.5792, 0.4573, 0.8081], ["O", 0.7581, 0.6991, 0.5006], ["O", 0.2964, 0.5298, 0.6358], ["O", 0.8994, 0.0941, 0.7312], ["Y", 0.2234, 0.2859, 0.5738], ["O", 0.5054, 0.6254, 0.7703], ["O", 0.794, 0.2985, 0.9055], ["O", 0.0544, 0.4867, 0.6987], ["O", 0.9424, 0.9287, 0.6847], ["O", 0.3787, 0.232, 0.928], ["Y", 0.0047, 0.3914, 0.824], ["O", 0.4224, 0.3375, 0.5488], ["O", 0.5702, 0.1791, 0.6663], ["O", 0.1263, 0.2368, 0.8449], ["O", 0.0974, 0.1257, 0.5495], ["Y", 0.1508, 0.9296, 0.5305], ["P", 0.1253, 0.0585, 0.9439], ["O", 0.5766, 0.1467, 0.5426], ["O", 0.4068, 0.6166, 0.9388], ["P", 0.3118, 0.7936, 0.6031], ["O", 0.9647, 0.9246, 0.546], ["Y", 0.1765, 0.6468, 0.6822], ["Y", 0.2259, 0.9761, 0.7431], ["O", 0.5656, 0.2165, 0.9633], ["O", 0.9694, 0.8804, 0.7573], ["O", 0.4947, 0.4279, 0.7398], ["Y", 0.8802, 0.4269, 0.5301], ["Y", 0.9373, 0.3213, 0.6303], ["P", 0.8724, 0.964, 0.519], ["O", 0.8632, 0.4207, 0.4613], ["O", 0.1757, 0.5955, 0.4779], ["O", 0.1163, 0.0902, 0.7894], ["O", 0.366, 0.4346, 0.8715], ["O", 0.3078, 0.6344, 0.8444], ["P", 0.0638, 0.6382, 0.4973], ["P", 0.9632, 0.0615, 0.6925], ["Y", 0.2326, 0.3198, 0.8998], ["P", 0.6591, 0.6221, 0.5137], ["O", 0.7016, 0.2556, 0.4958], ["O", 0.8107, 0.3961, 0.82], ["P", 0.8574, 0.6467, 0.8691], ["Y", 0.8952, 0.8903, 0.8968], ["O", 0.486, 0.9763, 0.6769], ["Y", 0.3264, 0.676, 0.7739], ["P", 0.9934, 0.183, 0.5314], ["O", 0.9291, 0.2543, 0.5624], ["P", 0.8995, 0.3403, 0.9272], ["O", 0.3503, 0.6279, 0.7073], ["O", 0.555, 0.3982, 0.6236], ["O", 0.1032, 0.0942, 0.9891], ["O", 0.9664, 0.4959, 0.7661], ["O", 0.8885, 0.9196, 0.4735], ["Y", 0.6688, 0.5217, 0.6006], ["O", 0.6043, 0.0838, 0.4684], ["P", 0.0822, 0.4859, 0.744], ["O", 0.351, 0.8411, 0.7411], ["Y", 0.5143, 0.2273, 0.6022], ["O", 0.5484, 0.634, 0.6486], ["Y", 0.603, 0.8759, 0.5727], ["O", 0.9094, 0.1361, 0.6597], ["O", 0.3038, 0.187, 0.8096], ["O", 0.8399, 0.7576, 0.8475], ["O", 0.6022, 0.6734, 0.5506], ["O", 0.7511, 0.5763, 0.8753], ["P", 0.586, 0.0453, 0.6617], ["O", 0.2968, 0.1395, 0.7275], ["O", 0.1156, 0.2889, 0.6257], ["O", 0.6853, 0.776, 0.621], ["O", 0.2985, 0.8158, 0.502], ["O", 0.0788, 0.759, 0.5114], ["O", 0.5991, 0.4934, 0.9332], ["O", 0.8309, 0.3631, 0.6819], ["O", 0.1347, 0.3771, 0.7617], ["O", 0.2287, 0.8782, 0.5859], ["Y", 0.447, 0.7925, 0.6906], ["P", 0.3862, 0.9167, 0.4993], ["Y", 0.7101, 0.1167, 0.887], ["O", 0.3381, 0.2076, 0.6145], ["O", 0.3146, 0.4711, 0.799], ["O", 0.2085, 0.8384, 0.8786], ["O", 0.1856, 0.4544, 0.9427], ["O", 0.3135, 0.356, 0.6952], ["P", 0.5015, 0.1989, 0.9218], ["O", 0.5922, 0.0324, 0.6149], ["O", 0.0265, 0.9992, 0.925], ["O", 0.1134, 0.0497, 0.4691], ["P", 0.2224, 0.5663, 0.6003], ["O", 0.2152, 0.8711, 0.8038], ["O", 0.9379, 0.7176, 0.7062], ["P", 0.5973, 0.1781, 0.4999], ["O", 0.2887, 0.6737, 0.5808], ["O", 0.7518, 0.6074, 0.6588], ["P", 0.7858, 0.2757, 0.8034], ["O", 0.5829, 0.6048, 0.4765], ["O", 0.4354, 0.8241, 0.598], ["O", 0.9341, 0.2531, 0.9589], ["O", 0.2129, 0.0371, 0.8523], ["P", 0.6606, 0.7034, 0.6579], ["O", 0.9766, 0.6417, 0.4613], ["O", 0.2251, 0.9695, 0.9489], ["O", 0.8239, 0.0122, 0.8517], ["O", 0.5685, 0.6255, 0.9869], ["O", 0.9005, 0.099, 0.5124], ["P", 0.5672, 0.5113, 0.7667], ["O", 0.2896, 0.7768, 0.6481]]}, "definitions": "The barrier for holes is the channel's valence edge less the insulator's, and that for electrons is the insulator's conduction edge less the channel's. By our own rule, the glass's valence edge passes over one filled level for every 20 anions, which in oxides usually puts it 0.2 to 0.7 eV under the highest, and with nitrogen can put it further. Its conduction edge passes over up to as many empty levels that are spread over fewer than ten atoms.", "run_times": ["r²SCAN and HSE06 on the channel's crystal in our DFT code (8 atoms): 279 s on 16 vCPUs (AMD EPYC).", "melt, quench and vibrations of the glass with PET-MAD, 6 runs (102 atoms): 1,425 to 1,885 s each on 4 vCPUs (Intel Xeon).", "r²SCAN relaxation of the glass in our DFT code, 6 runs (102 atoms): 264 to 601 s each on 16 vCPUs (AMD EPYC, Intel Xeon).", "levels of the glass in our DFT code, once with HSE06 and twice with dielectric-dependent PBE0, 6 runs (102 atoms): 169 to 308 s each on 16 vCPUs (AMD EPYC).", "melt and quench of the insulator on the channel with PET-MAD, 10 runs (244 atoms): 565 to 1,454 s each on 16 vCPUs (AMD EPYC, Intel Xeon).", "r²SCAN relaxation of the stack in our DFT code, 10 runs (244 atoms): 265 to 715 s each on 16 vCPUs (AMD EPYC, Intel Xeon)."]}